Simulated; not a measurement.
{"fragment": "C2H4", "formula": "C2H4", "face": "RuAl(100)", "about": "Part of a network of reactions for the thermal atomic layer deposition of RuAl on itself. The slab was cut from the crystal at rev-vdW-DF2's lattice (a = 2.993 Å), and is 8.8 Å thick, with its lowest 57% of atoms held and Al outermost. In rev-vdW-DF2 it had the lowest surface energy of 8 endings of 5 low-index faces that aren't polar, each in its smallest cell, at chemical potentials midway between those of the film's equilibria with its two neighbouring solids. In rev-vdW-DF2's tests of this slab with Cl, CO and an adatom, a finer k-mesh than the energies' moved an energy of adsorption by up to 0.02 eV (0.9%), a wider cell (where the site was the same) by 0.02 eV (0.9%), and more held layers by 0.02 eV (1.2%), where the percentages are of those energies' mean size.", "method": "Plane-wave PAW DFT. rev-vdW-DF2 made the structures and vibrations, from starts that learned potentials proposed, and r²SCAN+rVV10, optB88-vdW and RPBE are single points on those structures. optB88-vdW is close kin to rev-vdW-DF2, so their agreement shows little, and RPBE has no dispersion, so it binds large fragments too weakly. A star marks what is adsorbed. Each fragment is alone in its cell on a clean face, where a film that grows is crowded and rough. Energies are electronic, with no zero-point energy unless they say so. The slab is Al48Ru36, with its lowest 48 atoms held, in a cell of 1.07 nm² by 25 Å, with a dipole correction. Its k-mesh is 2×2 shifted for structures and 3×3 for energies, which are extrapolated from a Gaussian smearing of 0.2 eV. Each energy had a search for lower electronic states. rev-vdW-DF2's also tested for a magnet, and the other methods have spin only where it found one. Free molecules and solids were relaxed in rev-vdW-DF2 too, in cells and meshes of their own, and each method has one cutoff for them and the slab. Atoms count as bonded within 1.22 times the sum of their covalent radii plus 0.1 Å, and hollows of different stacking aren't told apart. Wavenumbers are with the slab held still, so by the reduced mass the stretch of a bond to one of its atoms is too low, by up to about half where that atom is much the lighter.", "search": "The learned potential PET-MAD relaxed 40 starts, which were made by docking it at random sites. It then tried 16 changes to the lowest. Another learned potential relaxed 96 more starts. DFT relaxed 2 of the proposed structures.", "known_errors": ["Against 9 binding energies of H, O and small molecules on Ru, Rh and Ir, derived from measurements, the mean absolute error was 0.33 eV (29% of the mean size) in rev-vdW-DF2, 0.49 (43%) in r²SCAN+rVV10, 0.33 (29%) in optB88-vdW and 0.29 (25%) in RPBE. In rev-vdW-DF2, all of them were too strong. RPBE's error is mostly that of NH₃ and two alkanes, which it binds too weakly or not at all. In rev-vdW-DF2, 7 differences between them of over 0.2 eV (0.61 on average) were 25% off, and 100% had the right sign. So rev-vdW-DF2 missed our pass mark (0.2 eV and 25%, with differences under 50% off and 85% right in sign). Trends between faces are barely tested. No measured case had a halogen, a precursor or a large ligand, or was on Mo or a compound.", "A random 75 early fragments were searched again, about three times as hard and from another seed. In rev-vdW-DF2 that found a state over 0.1 eV lower (3% of a mean formation energy) in 6 of them, by at most 0.8 eV. The larger ones among them had had about 50 to 65 starts on PET-MAD, where later ones have 112."], "adsorption_energy_eV": {"reaction": "C2H4(g) → C2H4*", "rev-vdW-DF2": -0.94, "r²SCAN+rVV10": -0.81, "optB88-vdW": -1.02, "RPBE": -0.5, "range": "0.52 eV, 64% of their mean size (0.21 eV without RPBE)", "signs": "agree"}, "formation_energy_eV": {"reaction": "2 CH4(g) → C2H4* + 2 H2(g)", "rev-vdW-DF2": 1.42, "r²SCAN+rVV10": 1.8, "optB88-vdW": 1.3, "RPBE": 1.93, "range": "0.63 eV, 39% of their mean size (0.50 eV without RPBE)", "signs": "agree"}, "desorption": {"about": "Whole, by detailed balance with an ideal gas, assuming that every collision sticks with no barrier, on 15 sites a nm². It may react sooner. The adsorbate's atoms vibrate harmonically on a rigid slab, with imaginary modes and those under 50 cm⁻¹ raised to that, which understates the entropy of what is loosely bound.", "°C": [200, 300, 400], "rev-vdW-DF2_zero_point_change_on_adsorbing_eV": 0.01, "free_energy_of_adsorption_at_10_Pa_eV": {"rev-vdW-DF2": [0.25, 0.5, 0.74], "r²SCAN+rVV10": [0.37, 0.62, 0.86], "optB88-vdW": [0.17, 0.42, 0.66], "RPBE": [0.69, 0.94, 1.18]}, "log10_rate_constant_per_s": {"rev-vdW-DF2": [6.8, 8.5, 9.7], "r²SCAN+rVV10": [8.2, 9.6, 10.6], "optB88-vdW": [6.0, 7.8, 9.1], "RPBE": [11.5, 12.4, 12.9], "range": [5.5, 4.6, 3.8], "range_without_RPBE": [2.2, 1.8, 1.5]}}, "in_rev-vdW-DF2": {"bonded": "C to 1 Al (×2)", "bonds_to_the_slab_Å": {"C1–Al(s)": [2.03], "C4–Al(s)": [2.03]}, "own_bonds_Å": {"C1–H2": 1.11, "C1–H3": 1.1, "C1–C4": 1.56, "C4–H5": 1.1, "C4–H6": 1.11}, "bader_charge_e": -1.44, "bader_charges_e": {"C1": -0.64, "H2": -0.05, "H3": -0.04, "C4": -0.64, "H5": -0.04, "H6": -0.05}, "work_function_eV": {"clean": 3.36, "with_it": 3.92}, "largest_move_of_a_slab_atom_Å": 0.29, "wavenumbers_cm-1": "105 112 202 426 486 544 562 894 935 986 1084 1173 1364 1370 2874 2885 2917 2935", "poses_and_their_eV_above_it_on_the_structures_mesh": [["C to 1 Al (×2)", 0.0], ["no bond to the slab", 0.55]], "structure_Å": "C1 0.00 0.00 2.20; H2 -0.98 0.38 2.55; H3 0.28 -0.81 2.90; C4 1.04 1.16 2.20; H5 0.76 1.97 2.90; H6 2.02 0.78 2.55; Al(s) -0.28 -0.63 0.29; Al(s) 1.32 1.79 0.29"}, "run_times": ["a search for a fragment's poses with the learned potential PET-MAD (90 atoms): 110 s on 16 vCPUs (AMD EPYC).", "relaxations with a learned potential, and not DFT (90 atoms): 13 s on one shared H100.", "rev-vdW-DF2 relaxation of a slab, 3 runs (84 to 90 atoms): 28 to 191 s each on 16 vCPUs (AMD EPYC).", "rev-vdW-DF2 single point on a slab, with a search for lower electronic states, 3 runs (84 to 90 atoms): 19 to 322 s each on 16 vCPUs (AMD EPYC).", "r²SCAN+rVV10 single point on a slab, with a search for lower electronic states, 2 runs (84 to 90 atoms): 89 to 141 s each on 16 vCPUs (AMD EPYC).", "optB88-vdW single point on a slab, with a search for lower electronic states, 2 runs (84 to 90 atoms): 42 to 52 s each on 16 vCPUs (AMD EPYC).", "RPBE single point on a slab, with a search for lower electronic states, 2 runs (84 to 90 atoms): 21 to 44 s each on 16 vCPUs (AMD EPYC).", "rev-vdW-DF2 force constants of an adsorbate by finite differences in the DFT code (90 atoms): 593 s on 16 vCPUs (AMD EPYC)."]}